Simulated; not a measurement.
{"formula": "ZnO", "space_group": "P6_3mc", "property": "the elastic constants, and the bulk, shear and Young's moduli, in a hybrid", "method": {"name": "small strains in a hybrid, starting from the crystal as relaxed in HSEsol", "program": "dft", "run_in": "HSEsol", "as_run": ["The DFT code strained the relaxed crystal in HSEsol. Its stresses are corrected for a coarse k-mesh by runs of r²SCAN."], "in_general": "The crystal is strained slightly along each independent direction, in the hybrid that relaxed it and its own magnetic order. Each cell's atoms are relaxed on a coarse k-mesh, and r²SCAN's change of stress on a fine one corrects for that, except in a magnetic or correlated insulator, or where a strain nearly closes r²SCAN's gap. The moduli are Hill's means at 0 K. The DFT code relaxes the crystal and each strained cell's atoms, and gives the stresses. Our own scripts combine them and fit the constants."}, "notes": ["The DFT code strained the relaxed crystal in HSEsol. Its stresses are corrected for a coarse k-mesh by runs of r²SCAN."], "values": {"bulk_modulus_in_GPa": 158, "shear_modulus_in_GPa": 47, "Young's_modulus_in_GPa": 127}, "structure": {"cell": {"a": 3.215, "c": 5.167}, "sites": [["Zn", "2b", "1/3", "2/3", 0], ["O", "2b", "1/3", "2/3", 0.3804]], "relaxed_in": "HSEsol", "starting_structure": "a measured one from the Crystallography Open Database"}, "notes_on_the_results": {"notes": ["Elastic constants in GPa (atoms relaxed under strains of about 1%, x along a and y in the plane of a and b): C₁₁ = 225, C₁₂ = 134, C₁₃ = 117, C₃₃ = 232, C₄₄ = 42.6.", "A polycrystal, by Hill's mean: bulk modulus 158 GPa, shear modulus 46.6 GPa, Young's modulus 127 GPa, Poisson's ratio 0.37.", "Held at the hybrid's lattice and not its own, and with its atoms relaxed, r²SCAN gives a bulk modulus of 164 GPa and a shear modulus of 39.2 GPa."]}, "run_times": {"this_calculation": ["r²SCAN relaxation in a fixed cell for the elastic constants, 5 runs (4 atoms, 486 k-points): from 5 s (3 steps) to 17 s (4 steps) on 4 vCPUs (AMD EPYC), summing to 52 s.", "HSEsol relaxation in a fixed cell for the elastic constants, 4 runs (4 atoms, 144 k-points): from 12 s (3 steps) to 27 s (4 steps) on 16 vCPUs (AMD EPYC), summing to 74 s.", "r²SCAN single point for the elastic constants, 8 runs (4 atoms): from 1 s (144 k-points) to 8 s (486 k-points) on 4 vCPUs, summing to 27 s.", "Together these used 25 vCPU-minutes."]}}